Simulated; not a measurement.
{"formula": "NiAlSn", "space_group": "F-43m", "property": "Mössbauer parameters", "of": {"nucleus": "119Sn"}, "method": {"name": "r²SCAN", "program": "dft", "known_error": "In our tests its isomer shifts missed 27 measured ones by 0.12 mm/s on average, and its splittings were typically a quarter off, and too large for tin(II)."}, "notes": ["The parameters are for atoms at rest. Velocities are for the γ ray of 23.87 keV.", "The isomer shift is against CaSnO₃ or SnO₂, from the density at the nucleus by a straight line that is fitted to the measured shifts of 27 sites. How well it ranks similar crystals hasn't been tested.", "The values leave out spin–orbit coupling.", "The remaining notes are on the crystal's structure and ground state.", "r²SCAN puts grey tin, the reference for Sn, about 0.1 eV per atom too far below white tin, the metal (against the real difference in Mehl et al., arXiv:2010.07168). So a metal's formation energy can be about 0.1 eV too high for each Sn atom, as our fit to measured intermetallics also finds, with a wide scatter. That changes its energy above the hull only where elemental Sn is a competing phase."], "structure": {"cell": {"a": 5.893}, "sites": [["Ni", "4a", 0, 0, 0], ["Al", "4c", 0.25, 0.25, 0.25], ["Sn", "4d", 0.75, 0.75, 0.75]], "relaxed_in": "r²SCAN", "starting_structure": "a calculated one from the Open Quantum Materials Database"}, "values": {"sites": {"Sn": {"isomer_shift_mm_per_s": 1.54, "quadrupole_splitting_mm_per_s": 0}}}, "ground_state": {"method": "r²SCAN", "program": "dft", "energy_above_hull_meV_per_atom": 103, "magnetic_order": "none"}, "notes_on_the_results": {"notes": ["By Löwdin's projections, Sn's valence shell holds 1.27 s and 2.83 p electrons. These counts move charge from anions to cations, so they compare only between sites with like neighbours, and to about 0.03 electron. In a few test crystals an s electron was worth about +3.6 mm/s of shift, and a p electron −0.4."]}, "run_times": {"this_property": ["r²SCAN single point with electric field gradients, 2 runs (3 atoms): 20 s (20×20×20 k-mesh) and 36 s (27×27×27 k-mesh) on 4 vCPUs (Intel Xeon).", "r²SCAN single point (3 atoms, 16×16×16 k-mesh): 16 s on 4 vCPUs (Intel Xeon).", "Together these used 4.8 vCPU-minutes."]}}